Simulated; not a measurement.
{"material": "amorphous Ca₀.₆Sc₀.₄O₁.₂ on GaN", "family": "amorphous insulators on GaN and silicon carbide", "design": {"channel": "GaN", "host": "Ca", "guest": "Sc", "share": 0.4, "nitrogen": 0}, "what": "one periodic stack of amorphous Ca₀.₆Sc₀.₄O₁.₂ and GaN(0001), with two interfaces", "formula": "Ca30Ga120Sc20H18N120O69", "method": "Quenched from the melt with the learned potential PET-MAD, and partly relaxed in r²SCAN with the channel's inner planes held. The barriers use this stack's line-up, HSE06 edges for the channel, and dielectric-dependent PBE0 edges for the vibrating glass. The channel is two mirrored halves, whose backs are capped with hydrogen and face each other across a gap.", "check_against_measurements": {"summary": "Barriers for holes were compared with 18 photoemission values from three groups, mostly of simple oxides on GaN. A change of insulator within one group's values was 0.63 eV off, against 1.03 eV for predicting no change, but among the metal oxides alone it was hardly better than predicting no change. Barriers for electrons failed the same check (1.6 eV off, no better than no change), and oxynitrides, the interface's own dipole and the other properties are unchecked.", "properties": {"barrier for holes": {"bar": "missed, with an error in a change of 0.63 eV, where 0.5 was allowed and predicting no change gives 1.03", "least_change_taken_as_resolved": "0.65 eV"}}, "failed": {"barrier for electrons": "an error in a change of 1.63 eV, against a bar of 0.50 and 1.60 for predicting no change"}}, "known_limit": "Against 12 measured cases on GaN and SiC, ten of this method's conduction edges were within about 0.8 eV, as often high as low. MgO's was about 3 eV too low, and that of an oxide of Al and Ti 1.5 eV too high. So a change in the barrier for electrons between insulators was no better than predicting none.", "caveats": ["By our own rule, a cell is partly crystallised if its cations' strongest Bragg peak is over half a perfect crystal's. Glassy ones have 0.15 to 0.4 of it, and some lie between.", "The hybrid's gaps of these glasses can miss those of real films by about 2 eV either way. Silica's is 9.9 eV against a measured 8.9 (Afanas'ev and Stesmans, 2000), and MgO's barriers on GaN are 2.3 eV for holes and 0.1 for electrons, against a measured 1.2 and 2.8 (Supardan and colleagues, 2019)."], "quench_ps": 13.8, "partly_crystallised": false, "strongest_bragg_peak_of_the_cations": 0.309, "barriers_ev": {"electrons": 1.784, "holes": 0.58}, "r2scan_gap_at_one_k_point_ev": 1.487, "largest_force_left_ev_angstrom": 0.847, "structure_from_learned_potential": {"lattice_angstrom": [[9.567, 5.524, 0.0], [-9.567, 5.524, 0.0], [0.0, 0.0, 53.437]], "sites_fractional": [["Ga", 0.0019, 0.5043, 0.5248], ["Ga", 0.1685, 0.8354, 0.5253], ["Ga", 0.0002, 0.0013, 0.5243], ["Ga", 0.1702, 0.3375, 0.5251], ["Ga", 0.3341, 0.6679, 0.5255], ["Ga", 0.3349, 0.1682, 0.525], ["Ga", 0.4997, 0.5011, 0.5252], ["Ga", 0.6657, 0.8336, 0.5247], ["Ga", 0.5003, 0.0011, 0.5253], ["Ga", 0.6676, 0.335, 0.525], ["Ga", 0.8334, 0.6677, 0.5249], ["Ga", 0.8335, 0.168, 0.5243], ["N", 0.1692, 0.6694, 0.5132], ["N", 0.334, 0.0015, 0.5131], ["N", 0.169, 0.1698, 0.5131], ["N", 0.336, 0.5038, 0.513], ["N", 0.4992, 0.8345, 0.5132], ["N", 0.5009, 0.3356, 0.5132], ["N", 0.6665, 0.6669, 0.5131], ["N", 0.8319, 0.9996, 0.5126], ["N", 0.665, 0.1678, 0.513], ["N", 0.834, 0.5011, 0.513], ["N", 0.0011, 0.8328, 0.5131], ["N", 0.0025, 0.3371, 0.5133], ["Ga", 0.1673, 0.6672, 0.4766], ["Ga", 0.3335, 0.0001, 0.4766], ["Ga", 0.1672, 0.1673, 0.4766], ["Ga", 0.3338, 0.5007, 0.4765], ["Ga", 0.4998, 0.8334, 0.4766], ["Ga", 0.5002, 0.3337, 0.4766], ["Ga", 0.6666, 0.6665, 0.4765], ["Ga", 0.833, 0.9997, 0.4763], ["Ga", 0.6662, 0.1667, 0.4765], ["Ga", 0.8334, 0.5001, 0.4765], ["Ga", 0.0003, 0.833, 0.4765], ["Ga", 0.0006, 0.334, 0.4766], ["N", 0.0, 0.5, 0.4645], ["N", 0.1667, 0.8333, 0.4645], ["N", 0.0, 0.0, 0.4645], ["N", 0.1667, 0.3333, 0.4645], ["N", 0.3333, 0.6667, 0.4645], ["N", 0.3333, 0.1667, 0.4645], ["N", 0.5, 0.5, 0.4645], ["N", 0.6667, 0.8333, 0.4645], ["N", 0.5, 0.0, 0.4645], ["N", 0.6667, 0.3333, 0.4645], ["N", 0.8333, 0.6667, 0.4645], ["N", 0.8333, 0.1667, 0.4645], ["Ga", 0.0, 0.5, 0.4279], ["Ga", 0.1667, 0.8333, 0.4279], ["Ga", 0.0, 0.0, 0.4279], ["Ga", 0.1667, 0.3333, 0.4279], ["Ga", 0.3333, 0.6667, 0.4279], ["Ga", 0.3333, 0.1667, 0.4279], ["Ga", 0.5, 0.5, 0.4279], ["Ga", 0.6667, 0.8333, 0.4279], ["Ga", 0.5, 0.0, 0.4279], ["Ga", 0.6667, 0.3333, 0.4279], ["Ga", 0.8333, 0.6667, 0.4279], ["Ga", 0.8333, 0.1667, 0.4279], ["N", 0.1667, 0.6667, 0.4159], ["N", 0.3333, 1.0, 0.4159], ["N", 0.1667, 0.1667, 0.4159], ["N", 0.3333, 0.5, 0.4159], ["N", 0.5, 0.8333, 0.4159], ["N", 0.5, 0.3333, 0.4159], ["N", 0.6667, 0.6667, 0.4159], ["N", 0.8333, 1.0, 0.4159], ["N", 0.6667, 0.1667, 0.4159], ["N", 0.8333, 0.5, 0.4159], ["N", 0.0, 0.8333, 0.4159], ["N", 1.0, 0.3333, 0.4159], ["Ga", 0.1667, 0.6667, 0.3793], ["Ga", 0.3333, 1.0, 0.3793], ["Ga", 0.1667, 0.1667, 0.3793], ["Ga", 0.3333, 0.5, 0.3793], ["Ga", 0.5, 0.8333, 0.3793], ["Ga", 0.5, 0.3333, 0.3793], ["Ga", 0.6667, 0.6667, 0.3793], ["Ga", 0.8333, 1.0, 0.3793], ["Ga", 0.6667, 0.1667, 0.3793], ["Ga", 0.8333, 0.5, 0.3793], ["Ga", 0.0, 0.8333, 0.3793], ["Ga", 1.0, 0.3333, 0.3793], ["N", 0.0, 0.5, 0.3673], ["N", 0.1667, 0.8333, 0.3673], ["N", 0.0, 0.0, 0.3673], ["N", 0.1667, 0.3333, 0.3673], ["N", 0.3333, 0.6667, 0.3673], ["N", 0.3333, 0.1667, 0.3673], ["N", 0.5, 0.5, 0.3673], ["N", 0.6667, 0.8333, 0.3673], ["N", 0.5, 0.0, 0.3673], ["N", 0.6667, 0.3333, 0.3673], ["N", 0.8333, 0.6667, 0.3673], ["N", 0.8333, 0.1667, 0.3673], ["Ga", 0.0, 0.5, 0.3306], ["Ga", 0.1667, 0.8333, 0.3306], ["Ga", 0.0, 0.0, 0.3306], ["Ga", 0.1667, 0.3333, 0.3306], ["Ga", 0.3333, 0.6667, 0.3306], ["Ga", 0.3333, 0.1667, 0.3306], ["Ga", 0.5, 0.5, 0.3306], ["Ga", 0.6667, 0.8333, 0.3306], ["Ga", 0.5, 0.0, 0.3306], ["Ga", 0.6667, 0.3333, 0.3306], ["Ga", 0.8333, 0.6667, 0.3306], ["Ga", 0.8333, 0.1667, 0.3306], ["N", 0.1667, 0.6667, 0.3187], ["N", 0.3333, 1.0, 0.3187], ["N", 0.1667, 0.1667, 0.3187], ["N", 0.3333, 0.5, 0.3187], ["N", 0.5, 0.8333, 0.3187], ["N", 0.5, 0.3333, 0.3187], ["N", 0.6667, 0.6667, 0.3187], ["N", 0.8333, 1.0, 0.3187], ["N", 0.6667, 0.1667, 0.3187], ["N", 0.8333, 0.5, 0.3187], ["N", 0.0, 0.8333, 0.3187], ["N", 1.0, 0.3333, 0.3187], ["H", 0.3333, 1.0, 0.2996], ["H", 0.1667, 0.1667, 0.2996], ["H", 0.3333, 0.5, 0.2996], ["H", 0.5, 0.8333, 0.2996], ["H", 0.6667, 0.6667, 0.2996], ["H", 0.6667, 0.1667, 0.2996], ["H", 0.8333, 0.5, 0.2996], ["H", 0.0, 0.8333, 0.2996], ["H", 1.0, 0.3333, 0.2996], ["Ga", 0.9955, 0.4875, 0.9966], ["Ga", 0.1695, 0.8345, 0.0069], ["Ga", 0.9923, 0.0012, 0.9982], ["Ga", 0.1802, 0.3341, 0.9999], ["Ga", 0.3278, 0.6625, 0.9961], ["Ga", 0.3407, 0.1679, 0.9998], ["Ga", 0.508, 0.5227, 0.0011], ["Ga", 0.6531, 0.8078, 0.9993], ["Ga", 0.513, 0.001, 0.9998], ["Ga", 0.6643, 0.3411, 0.9994], ["Ga", 0.8475, 0.6646, 0.9978], ["Ga", 0.8317, 0.1648, 0.0061], ["N", 0.1605, 0.6603, 0.0108], ["N", 0.3425, 0.9993, 0.0122], ["N", 0.1671, 0.161, 0.0112], ["N", 0.3342, 0.5067, 0.0127], ["N", 0.4953, 0.8263, 0.011], ["N", 0.4986, 0.3433, 0.0118], ["N", 0.6867, 0.6676, 0.0138], ["N", 0.82, 0.9897, 0.0114], ["N", 0.6687, 0.1744, 0.0128], ["N", 0.8381, 0.4964, 0.0116], ["N", 0.0036, 0.8397, 0.0116], ["N", 0.0065, 0.3281, 0.0116], ["Ga", 0.1662, 0.6631, 0.0484], ["Ga", 0.3361, 0.0018, 0.0493], ["Ga", 0.1666, 0.1658, 0.048], ["Ga", 0.3338, 0.5014, 0.0487], ["Ga", 0.4988, 0.8315, 0.0478], ["Ga", 0.5002, 0.3355, 0.0483], ["Ga", 0.6696, 0.6666, 0.0492], ["Ga", 0.8314, 0.9966, 0.0488], ["Ga", 0.6656, 0.1683, 0.0494], ["Ga", 0.8342, 0.4999, 0.0479], ["Ga", 0.9976, 0.8334, 0.0488], ["Ga", 0.0027, 0.3349, 0.0488], ["N", 0.0, 0.5, 0.0606], ["N", 0.1667, 0.8333, 0.0606], ["N", 0.0, 0.0, 0.0606], ["N", 0.1667, 0.3333, 0.0606], ["N", 0.3333, 0.6667, 0.0606], ["N", 0.3333, 0.1667, 0.0606], ["N", 0.5, 0.5, 0.0606], ["N", 0.6667, 0.8333, 0.0606], ["N", 0.5, 0.0, 0.0606], ["N", 0.6667, 0.3333, 0.0606], ["N", 0.8333, 0.6667, 0.0606], ["N", 0.8333, 0.1667, 0.0606], ["Ga", 0.0, 0.5, 0.0972], ["Ga", 0.1667, 0.8333, 0.0972], ["Ga", 0.0, 0.0, 0.0972], ["Ga", 0.1667, 0.3333, 0.0972], ["Ga", 0.3333, 0.6667, 0.0972], ["Ga", 0.3333, 0.1667, 0.0972], ["Ga", 0.5, 0.5, 0.0972], ["Ga", 0.6667, 0.8333, 0.0972], ["Ga", 0.5, 0.0, 0.0972], ["Ga", 0.6667, 0.3333, 0.0972], ["Ga", 0.8333, 0.6667, 0.0972], ["Ga", 0.8333, 0.1667, 0.0972], ["N", 0.1667, 0.6667, 0.1092], ["N", 0.3333, 1.0, 0.1092], ["N", 0.1667, 0.1667, 0.1092], ["N", 0.3333, 0.5, 0.1092], ["N", 0.5, 0.8333, 0.1092], ["N", 0.5, 0.3333, 0.1092], ["N", 0.6667, 0.6667, 0.1092], ["N", 0.8333, 1.0, 0.1092], ["N", 0.6667, 0.1667, 0.1092], ["N", 0.8333, 0.5, 0.1092], ["N", 0.0, 0.8333, 0.1092], ["N", 1.0, 0.3333, 0.1092], ["Ga", 0.1667, 0.6667, 0.1458], ["Ga", 0.3333, 1.0, 0.1458], ["Ga", 0.1667, 0.1667, 0.1458], ["Ga", 0.3333, 0.5, 0.1458], ["Ga", 0.5, 0.8333, 0.1458], ["Ga", 0.5, 0.3333, 0.1458], ["Ga", 0.6667, 0.6667, 0.1458], ["Ga", 0.8333, 1.0, 0.1458], ["Ga", 0.6667, 0.1667, 0.1458], ["Ga", 0.8333, 0.5, 0.1458], ["Ga", 0.0, 0.8333, 0.1458], ["Ga", 1.0, 0.3333, 0.1458], ["N", 0.0, 0.5, 0.1578], ["N", 0.1667, 0.8333, 0.1578], ["N", 0.0, 0.0, 0.1578], ["N", 0.1667, 0.3333, 0.1578], ["N", 0.3333, 0.6667, 0.1578], ["N", 0.3333, 0.1667, 0.1578], ["N", 0.5, 0.5, 0.1578], ["N", 0.6667, 0.8333, 0.1578], ["N", 0.5, 0.0, 0.1578], ["N", 0.6667, 0.3333, 0.1578], ["N", 0.8333, 0.6667, 0.1578], ["N", 0.8333, 0.1667, 0.1578], ["Ga", 0.0, 0.5, 0.1944], ["Ga", 0.1667, 0.8333, 0.1944], ["Ga", 0.0, 0.0, 0.1944], ["Ga", 0.1667, 0.3333, 0.1944], ["Ga", 0.3333, 0.6667, 0.1944], ["Ga", 0.3333, 0.1667, 0.1944], ["Ga", 0.5, 0.5, 0.1944], ["Ga", 0.6667, 0.8333, 0.1944], ["Ga", 0.5, 0.0, 0.1944], ["Ga", 0.6667, 0.3333, 0.1944], ["Ga", 0.8333, 0.6667, 0.1944], ["Ga", 0.8333, 0.1667, 0.1944], ["N", 0.1667, 0.6667, 0.2064], ["N", 0.3333, 1.0, 0.2064], ["N", 0.1667, 0.1667, 0.2064], ["N", 0.3333, 0.5, 0.2064], ["N", 0.5, 0.8333, 0.2064], ["N", 0.5, 0.3333, 0.2064], ["N", 0.6667, 0.6667, 0.2064], ["N", 0.8333, 1.0, 0.2064], ["N", 0.6667, 0.1667, 0.2064], ["N", 0.8333, 0.5, 0.2064], ["N", 0.0, 0.8333, 0.2064], ["N", 1.0, 0.3333, 0.2064], ["H", 0.3333, 1.0, 0.2255], ["H", 0.1667, 0.1667, 0.2255], ["H", 0.3333, 0.5, 0.2255], ["H", 0.5, 0.8333, 0.2255], ["H", 0.6667, 0.6667, 0.2255], ["H", 0.6667, 0.1667, 0.2255], ["H", 0.8333, 0.5, 0.2255], ["H", 0.0, 0.8333, 0.2255], ["H", 1.0, 0.3333, 0.2255], ["O", 0.1887, 0.3563, 0.5594], ["O", 0.6468, 0.8165, 0.5594], ["Sc", 0.0639, 0.9168, 0.7985], ["Ca", 0.8253, 0.6615, 0.6321], ["O", 0.6075, 0.4283, 0.6994], ["Ca", 0.3526, 0.6472, 0.6388], ["O", 0.7125, 0.247, 0.926], ["O", 0.3696, 0.5119, 0.9193], ["Ca", 0.4949, 0.4233, 0.9441], ["O", 0.1145, 0.9376, 0.697], ["O", 0.7016, 0.8756, 0.9266], ["O", 0.0821, 0.2651, 0.9235], ["Ca", 0.7247, 0.3154, 0.6879], ["O", 0.5278, 0.845, 0.6548], ["Ca", 0.9987, 0.8392, 0.582], ["Sc", 0.6707, 0.8299, 0.6323], ["Ca", 0.6666, 0.3413, 0.6334], ["O", 0.1467, 0.1609, 0.6519], ["Ca", 0.1734, 0.1356, 0.9472], ["O", 0.1882, 0.5266, 0.6047], ["Ca", 0.1594, 0.1678, 0.5819], ["O", 0.8391, 0.506, 0.6596], ["O", 0.1176, 0.9331, 0.9264], ["O", 0.8308, 0.1711, 0.5579], ["O", 0.8219, 0.6606, 0.5598], ["O", 0.2824, 0.6596, 0.9623], ["O", 0.7173, 0.187, 0.6541], ["Ca", 0.6966, 0.0018, 0.6828], ["O", 0.331, 0.6658, 0.561], ["O", 0.247, 0.3575, 0.9673], ["O", 0.6988, 0.5246, 0.9186], ["O", 0.1921, 0.003, 0.6054], ["Sc", 0.3322, 0.497, 0.584], ["Sc", 0.3016, 0.0374, 0.9034], ["Ca", 0.9176, 0.1882, 0.6393], ["Ca", 0.0847, 0.7583, 0.7539], ["Ca", 0.1515, 0.7634, 0.9419], ["O", 0.4914, 0.1762, 0.6052], ["O", 0.3652, 0.1523, 0.9669], ["O", 0.8409, 0.3659, 0.6051], ["Ca", 0.6741, 0.1692, 0.5829], ["O", 0.9601, 0.0152, 0.9651], ["Sc", 0.9021, 0.6288, 0.8904], ["O", 0.3475, 0.337, 0.6031], ["O", 0.3201, 0.0122, 0.6505], ["Sc", 0.1712, 0.845, 0.6326], ["Ca", 0.5177, 0.017, 0.6362], ["Ca", 0.2943, 0.9992, 0.8468], ["O", 0.3858, 0.232, 0.918], ["Ca", 0.0679, 0.0584, 0.7266], ["Sc", 0.3377, 0.0049, 0.581], ["Ca", 0.8368, 0.1196, 0.9349], ["Sc", 0.1715, 0.6721, 0.5822], ["O", 0.4976, 0.6709, 0.6026], ["Ca", 0.9869, 0.6995, 0.686], ["Ca", 0.6294, 0.6797, 0.9033], ["O", 0.8288, 0.9703, 0.651], ["O", 0.9894, 0.585, 0.9192], ["Ca", 0.2463, 0.2937, 0.8953], ["Sc", 0.0004, 0.9857, 0.6706], ["O", 0.0167, 0.6714, 0.6057], ["Ca", 0.0099, 0.5009, 0.637], ["Sc", 0.1969, 0.3159, 0.676], ["O", 0.1778, 0.0803, 0.8757], ["Sc", 0.315, 0.1757, 0.6325], ["Sc", 0.9959, 0.9086, 0.8663], ["Ca", 0.4151, 0.2183, 0.6986], ["O", 0.0058, 0.5269, 0.5596], ["O", 0.0569, 0.3789, 0.6682], ["O", 0.9918, 0.1751, 0.6029], ["Sc", 0.498, 0.8321, 0.5815], ["O", 0.0004, 0.9988, 0.558], ["O", 0.7998, 0.8059, 0.6038], ["O", 0.6727, 0.4995, 0.6008], ["O", 0.6465, 0.3536, 0.9656], ["Sc", 0.5229, 0.1389, 0.9463], ["O", 0.582, 0.0237, 0.9675], ["Ca", 0.3045, 0.9064, 0.689], ["O", 0.462, 0.3171, 0.6555], ["O", 0.6519, 0.6625, 0.6517], ["Sc", 0.5377, 0.5046, 0.6731], ["O", 0.643, 0.9722, 0.6053], ["O", 0.495, 0.4972, 0.5607], ["O", 0.0547, 0.9345, 0.7603], ["O", 0.2376, 0.2583, 0.7073], ["O", 0.0649, 0.7732, 0.8665], ["O", 0.909, 0.0371, 0.6981], ["O", 0.5515, 0.6608, 0.9738], ["O", 0.1868, 0.7024, 0.6579], ["Sc", 0.8267, 0.4613, 0.9423], ["Sc", 0.6605, 0.6631, 0.5807], ["Ca", 0.0032, 0.3412, 0.5803], ["Ca", 0.8323, 0.0013, 0.581], ["O", 0.8977, 0.6667, 0.9649], ["O", 0.3316, 0.8398, 0.6036], ["O", 0.35, 0.1686, 0.5599], ["O", 0.7967, 0.4898, 0.865], ["O", 0.9764, 0.4324, 0.9637], ["Ca", 0.8858, 0.8287, 0.9374], ["Ca", 0.4946, 0.8202, 0.9437], ["Ca", 0.1956, 0.5703, 0.6916], ["O", 0.4935, 0.9917, 0.5604], ["O", 0.1812, 0.8393, 0.5604], ["O", 0.5261, 0.0897, 0.6975], ["O", 0.3877, 0.9531, 0.9286], ["O", 0.0078, 0.8271, 0.6511], ["O", 0.357, 0.5173, 0.6736], ["Ca", 0.9319, 0.6482, 0.8319], ["O", 0.6703, 0.3451, 0.56], ["O", 0.2466, 0.0337, 0.8105], ["Sc", 0.5002, 0.3363, 0.5815], ["O", 0.449, 0.0994, 0.8769], ["Ca", 0.632, 0.3034, 0.8893], ["Sc", 0.8345, 0.5024, 0.5803], ["Sc", 0.1947, 0.4529, 0.9418], ["O", 0.8495, 0.7843, 0.8912], ["O", 0.0352, 0.7212, 0.7945], ["O", 0.1352, 0.6927, 0.7148], ["O", 0.9408, 0.8619, 0.8309]]}, "structure_after_r2scan": {"lattice_angstrom": [[9.567, 5.524, 0.0], [-9.567, 5.524, 0.0], [0.0, 0.0, 53.437]], "sites_fractional": [["Ga", 0.9999, 0.5003, 0.5245], ["Ga", 0.1663, 0.8317, 0.5252], ["Ga", 0.9985, 0.9982, 0.5247], ["Ga", 0.1679, 0.3333, 0.5252], ["Ga", 0.3318, 0.664, 0.5252], ["Ga", 0.3325, 0.1647, 0.525], ["Ga", 0.4974, 0.4973, 0.525], ["Ga", 0.6638, 0.8302, 0.5246], ["Ga", 0.4978, 0.9972, 0.5249], ["Ga", 0.6656, 0.3317, 0.5248], ["Ga", 0.8315, 0.6643, 0.5247], ["Ga", 0.8319, 0.1643, 0.5243], ["N", 0.1672, 0.6661, 0.513], ["N", 0.332, 0.9983, 0.513], ["N", 0.1668, 0.1662, 0.5131], ["N", 0.3337, 0.4999, 0.5129], ["N", 0.4974, 0.831, 0.513], ["N", 0.4989, 0.3321, 0.5131], ["N", 0.6645, 0.6636, 0.513], ["N", 0.8306, 0.9963, 0.5126], ["N", 0.6636, 0.1645, 0.513], ["N", 0.8323, 0.4981, 0.5128], ["N", 0.9993, 0.8303, 0.5131], ["N", 0.0008, 0.3335, 0.5132], ["Ga", 0.167, 0.6669, 0.4766], ["Ga", 0.3332, 0.9998, 0.4766], ["Ga", 0.1669, 0.1668, 0.4767], ["Ga", 0.3334, 0.5001, 0.4766], ["Ga", 0.4996, 0.8331, 0.4766], ["Ga", 0.4999, 0.3333, 0.4766], ["Ga", 0.6664, 0.6662, 0.4766], ["Ga", 0.833, 0.9994, 0.4765], ["Ga", 0.6661, 0.1663, 0.4766], ["Ga", 0.8332, 0.4998, 0.4765], ["Ga", 0.0001, 0.8329, 0.4767], ["Ga", 0.0005, 0.3335, 0.4767], ["N", 0.0, 0.5, 0.4645], ["N", 0.1667, 0.8333, 0.4645], ["N", 0.0, 0.0, 0.4645], ["N", 0.1667, 0.3333, 0.4645], ["N", 0.3333, 0.6667, 0.4645], ["N", 0.3333, 0.1667, 0.4645], ["N", 0.5, 0.5, 0.4645], ["N", 0.6667, 0.8333, 0.4645], ["N", 0.5, 0.0, 0.4645], ["N", 0.6667, 0.3333, 0.4645], ["N", 0.8333, 0.6667, 0.4645], ["N", 0.8333, 0.1667, 0.4645], ["Ga", 0.0, 0.5, 0.4279], ["Ga", 0.1667, 0.8333, 0.4279], ["Ga", 0.0, 0.0, 0.4279], ["Ga", 0.1667, 0.3333, 0.4279], ["Ga", 0.3333, 0.6667, 0.4279], ["Ga", 0.3333, 0.1667, 0.4279], ["Ga", 0.5, 0.5, 0.4279], ["Ga", 0.6667, 0.8333, 0.4279], ["Ga", 0.5, 0.0, 0.4279], ["Ga", 0.6667, 0.3333, 0.4279], ["Ga", 0.8333, 0.6667, 0.4279], ["Ga", 0.8333, 0.1667, 0.4279], ["N", 0.1667, 0.6667, 0.4159], ["N", 0.3333, 1.0, 0.4159], ["N", 0.1667, 0.1667, 0.4159], ["N", 0.3333, 0.5, 0.4159], ["N", 0.5, 0.8333, 0.4159], ["N", 0.5, 0.3333, 0.4159], ["N", 0.6667, 0.6667, 0.4159], ["N", 0.8333, 1.0, 0.4159], ["N", 0.6667, 0.1667, 0.4159], ["N", 0.8333, 0.5, 0.4159], ["N", 0.0, 0.8333, 0.4159], ["N", 1.0, 0.3333, 0.4159], ["Ga", 0.1667, 0.6667, 0.3793], ["Ga", 0.3333, 1.0, 0.3793], ["Ga", 0.1667, 0.1667, 0.3793], ["Ga", 0.3333, 0.5, 0.3793], ["Ga", 0.5, 0.8333, 0.3793], ["Ga", 0.5, 0.3333, 0.3793], ["Ga", 0.6667, 0.6667, 0.3793], ["Ga", 0.8333, 1.0, 0.3793], ["Ga", 0.6667, 0.1667, 0.3793], ["Ga", 0.8333, 0.5, 0.3793], ["Ga", 0.0, 0.8333, 0.3793], ["Ga", 1.0, 0.3333, 0.3793], ["N", 0.0, 0.5, 0.3673], ["N", 0.1667, 0.8333, 0.3673], ["N", 0.0, 0.0, 0.3673], ["N", 0.1667, 0.3333, 0.3673], ["N", 0.3333, 0.6667, 0.3673], ["N", 0.3333, 0.1667, 0.3673], ["N", 0.5, 0.5, 0.3673], ["N", 0.6667, 0.8333, 0.3673], ["N", 0.5, 0.0, 0.3673], ["N", 0.6667, 0.3333, 0.3673], ["N", 0.8333, 0.6667, 0.3673], ["N", 0.8333, 0.1667, 0.3673], ["Ga", 0.0, 0.5, 0.3306], ["Ga", 0.1667, 0.8333, 0.3306], ["Ga", 0.0, 0.0, 0.3306], ["Ga", 0.1667, 0.3333, 0.3306], ["Ga", 0.3333, 0.6667, 0.3306], ["Ga", 0.3333, 0.1667, 0.3306], ["Ga", 0.5, 0.5, 0.3306], ["Ga", 0.6667, 0.8333, 0.3306], ["Ga", 0.5, 0.0, 0.3306], ["Ga", 0.6667, 0.3333, 0.3306], ["Ga", 0.8333, 0.6667, 0.3306], ["Ga", 0.8333, 0.1667, 0.3306], ["N", 0.1667, 0.6667, 0.3187], ["N", 0.3333, 1.0, 0.3187], ["N", 0.1667, 0.1667, 0.3187], ["N", 0.3333, 0.5, 0.3187], ["N", 0.5, 0.8333, 0.3187], ["N", 0.5, 0.3333, 0.3187], ["N", 0.6667, 0.6667, 0.3187], ["N", 0.8333, 1.0, 0.3187], ["N", 0.6667, 0.1667, 0.3187], ["N", 0.8333, 0.5, 0.3187], ["N", 0.0, 0.8333, 0.3187], ["N", 1.0, 0.3333, 0.3187], ["H", 0.3333, 1.0, 0.2996], ["H", 0.1667, 0.1667, 0.2996], ["H", 0.3333, 0.5, 0.2996], ["H", 0.5, 0.8333, 0.2996], ["H", 0.6667, 0.6667, 0.2996], ["H", 0.6667, 0.1667, 0.2996], ["H", 0.8333, 0.5, 0.2996], ["H", 0.0, 0.8333, 0.2996], ["H", 1.0, 0.3333, 0.2996], ["Ga", 0.9955, 0.4896, 0.9966], ["Ga", 0.1691, 0.8347, 0.0066], ["Ga", 0.9939, 0.0027, 0.9984], ["Ga", 0.1796, 0.3361, 0.9998], ["Ga", 0.3281, 0.6657, 0.996], ["Ga", 0.3387, 0.1675, 0.9999], ["Ga", 0.5066, 0.5223, 0.0009], ["Ga", 0.6526, 0.8084, 0.9991], ["Ga", 0.5111, 0.0038, 0.9994], ["Ga", 0.6632, 0.3432, 0.9988], ["Ga", 0.845, 0.6664, 0.9977], ["Ga", 0.8313, 0.1655, 0.0054], ["N", 0.1605, 0.6612, 0.011], ["N", 0.3413, 0.9996, 0.0124], ["N", 0.1673, 0.1635, 0.0114], ["N", 0.3344, 0.5089, 0.0126], ["N", 0.4966, 0.8296, 0.0107], ["N", 0.4973, 0.3432, 0.0117], ["N", 0.6844, 0.6679, 0.0138], ["N", 0.8204, 0.9907, 0.0112], ["N", 0.6688, 0.1764, 0.0123], ["N", 0.8373, 0.4982, 0.0113], ["N", 0.0032, 0.8399, 0.0116], ["N", 0.0057, 0.3295, 0.0115], ["Ga", 0.1661, 0.6632, 0.0483], ["Ga", 0.336, 0.0017, 0.0492], ["Ga", 0.1668, 0.1663, 0.0479], ["Ga", 0.3338, 0.5017, 0.0485], ["Ga", 0.4989, 0.8319, 0.0476], ["Ga", 0.5, 0.3356, 0.0481], ["Ga", 0.6693, 0.6666, 0.0492], ["Ga", 0.8311, 0.9967, 0.0485], ["Ga", 0.6657, 0.1686, 0.049], ["Ga", 0.8339, 0.5001, 0.0476], ["Ga", 0.9976, 0.8335, 0.0486], ["Ga", 0.0026, 0.3349, 0.0485], ["N", 0.0, 0.5, 0.0606], ["N", 0.1667, 0.8333, 0.0606], ["N", 0.0, 0.0, 0.0606], ["N", 0.1667, 0.3333, 0.0606], ["N", 0.3333, 0.6667, 0.0606], ["N", 0.3333, 0.1667, 0.0606], ["N", 0.5, 0.5, 0.0606], ["N", 0.6667, 0.8333, 0.0606], ["N", 0.5, 0.0, 0.0606], ["N", 0.6667, 0.3333, 0.0606], ["N", 0.8333, 0.6667, 0.0606], ["N", 0.8333, 0.1667, 0.0606], ["Ga", 0.0, 0.5, 0.0972], ["Ga", 0.1667, 0.8333, 0.0972], ["Ga", 0.0, 0.0, 0.0972], ["Ga", 0.1667, 0.3333, 0.0972], ["Ga", 0.3333, 0.6667, 0.0972], ["Ga", 0.3333, 0.1667, 0.0972], ["Ga", 0.5, 0.5, 0.0972], ["Ga", 0.6667, 0.8333, 0.0972], ["Ga", 0.5, 0.0, 0.0972], ["Ga", 0.6667, 0.3333, 0.0972], ["Ga", 0.8333, 0.6667, 0.0972], ["Ga", 0.8333, 0.1667, 0.0972], ["N", 0.1667, 0.6667, 0.1092], ["N", 0.3333, 1.0, 0.1092], ["N", 0.1667, 0.1667, 0.1092], ["N", 0.3333, 0.5, 0.1092], ["N", 0.5, 0.8333, 0.1092], ["N", 0.5, 0.3333, 0.1092], ["N", 0.6667, 0.6667, 0.1092], ["N", 0.8333, 1.0, 0.1092], ["N", 0.6667, 0.1667, 0.1092], ["N", 0.8333, 0.5, 0.1092], ["N", 0.0, 0.8333, 0.1092], ["N", 1.0, 0.3333, 0.1092], ["Ga", 0.1667, 0.6667, 0.1458], ["Ga", 0.3333, 1.0, 0.1458], ["Ga", 0.1667, 0.1667, 0.1458], ["Ga", 0.3333, 0.5, 0.1458], ["Ga", 0.5, 0.8333, 0.1458], ["Ga", 0.5, 0.3333, 0.1458], ["Ga", 0.6667, 0.6667, 0.1458], ["Ga", 0.8333, 1.0, 0.1458], ["Ga", 0.6667, 0.1667, 0.1458], ["Ga", 0.8333, 0.5, 0.1458], ["Ga", 0.0, 0.8333, 0.1458], ["Ga", 1.0, 0.3333, 0.1458], ["N", 0.0, 0.5, 0.1578], ["N", 0.1667, 0.8333, 0.1578], ["N", 0.0, 0.0, 0.1578], ["N", 0.1667, 0.3333, 0.1578], ["N", 0.3333, 0.6667, 0.1578], ["N", 0.3333, 0.1667, 0.1578], ["N", 0.5, 0.5, 0.1578], ["N", 0.6667, 0.8333, 0.1578], ["N", 0.5, 0.0, 0.1578], ["N", 0.6667, 0.3333, 0.1578], ["N", 0.8333, 0.6667, 0.1578], ["N", 0.8333, 0.1667, 0.1578], ["Ga", 0.0, 0.5, 0.1944], ["Ga", 0.1667, 0.8333, 0.1944], ["Ga", 0.0, 0.0, 0.1944], ["Ga", 0.1667, 0.3333, 0.1944], ["Ga", 0.3333, 0.6667, 0.1944], ["Ga", 0.3333, 0.1667, 0.1944], ["Ga", 0.5, 0.5, 0.1944], ["Ga", 0.6667, 0.8333, 0.1944], ["Ga", 0.5, 0.0, 0.1944], ["Ga", 0.6667, 0.3333, 0.1944], ["Ga", 0.8333, 0.6667, 0.1944], ["Ga", 0.8333, 0.1667, 0.1944], ["N", 0.1667, 0.6667, 0.2064], ["N", 0.3333, 1.0, 0.2064], ["N", 0.1667, 0.1667, 0.2064], ["N", 0.3333, 0.5, 0.2064], ["N", 0.5, 0.8333, 0.2064], ["N", 0.5, 0.3333, 0.2064], ["N", 0.6667, 0.6667, 0.2064], ["N", 0.8333, 1.0, 0.2064], ["N", 0.6667, 0.1667, 0.2064], ["N", 0.8333, 0.5, 0.2064], ["N", 0.0, 0.8333, 0.2064], ["N", 1.0, 0.3333, 0.2064], ["H", 0.3333, 1.0, 0.2255], ["H", 0.1667, 0.1667, 0.2255], ["H", 0.3333, 0.5, 0.2255], ["H", 0.5, 0.8333, 0.2255], ["H", 0.6667, 0.6667, 0.2255], ["H", 0.6667, 0.1667, 0.2255], ["H", 0.8333, 0.5, 0.2255], ["H", 0.0, 0.8333, 0.2255], ["H", 1.0, 0.3333, 0.2255], ["O", 0.1834, 0.346, 0.5595], ["O", 0.6432, 0.8101, 0.5591], ["Sc", 0.0718, 0.9322, 0.7965], ["Ca", 0.8081, 0.6479, 0.6322], ["O", 0.5886, 0.4377, 0.7018], ["Ca", 0.3417, 0.6178, 0.6396], ["O", 0.7128, 0.2621, 0.9256], ["O", 0.3637, 0.523, 0.9196], ["Ca", 0.5006, 0.4496, 0.943], ["O", 0.0463, 0.9039, 0.6983], ["O", 0.702, 0.8912, 0.9265], ["O", 0.0773, 0.2785, 0.9235], ["Ca", 0.6456, 0.2842, 0.6841], ["O", 0.5177, 0.8287, 0.6546], ["Ca", 0.9935, 0.8315, 0.5822], ["Sc", 0.6537, 0.8116, 0.6311], ["Ca", 0.6658, 0.3268, 0.6312], ["O", 0.1529, 0.1558, 0.6539], ["Ca", 0.1763, 0.1459, 0.9465], ["O", 0.1836, 0.5178, 0.604], ["Ca", 0.1547, 0.1601, 0.5833], ["O", 0.8203, 0.4904, 0.6582], ["O", 0.1182, 0.9489, 0.9235], ["O", 0.8285, 0.1625, 0.5579], ["O", 0.8187, 0.6541, 0.5594], ["O", 0.2832, 0.6711, 0.9623], ["O", 0.6921, 0.1572, 0.6554], ["Ca", 0.6973, 0.9918, 0.6799], ["O", 0.3258, 0.6572, 0.5604], ["O", 0.2427, 0.3631, 0.9671], ["O", 0.7007, 0.5422, 0.9175], ["O", 0.187, 0.9947, 0.6053], ["Sc", 0.3276, 0.4883, 0.5837], ["Sc", 0.3082, 0.0578, 0.9007], ["Ca", 0.9067, 0.178, 0.6408], ["Ca", 0.0682, 0.7579, 0.7519], ["Ca", 0.1615, 0.7861, 0.9383], ["O", 0.4862, 0.1645, 0.6042], ["O", 0.354, 0.1406, 0.9671], ["O", 0.8363, 0.3536, 0.6043], ["Ca", 0.6678, 0.1592, 0.5819], ["O", 0.967, 0.0186, 0.9653], ["Sc", 0.9001, 0.6443, 0.8906], ["O", 0.3455, 0.3316, 0.6033], ["O", 0.3089, 0.9976, 0.6502], ["Sc", 0.164, 0.8298, 0.6319], ["Ca", 0.4986, 0.993, 0.6348], ["Ca", 0.3218, 0.0973, 0.8418], ["O", 0.3873, 0.2452, 0.9186], ["Ca", 0.0318, 0.0482, 0.7259], ["Sc", 0.3309, 0.9974, 0.5808], ["Ca", 0.8346, 0.1396, 0.9328], ["Sc", 0.1663, 0.663, 0.5817], ["O", 0.4923, 0.6627, 0.6018], ["Ca", 0.9545, 0.6738, 0.6858], ["Ca", 0.6338, 0.7037, 0.9018], ["O", 0.8155, 0.9479, 0.6506], ["O", 0.988, 0.5982, 0.9195], ["Ca", 0.2448, 0.3136, 0.896], ["Sc", 0.9931, 0.9735, 0.6674], ["O", 0.0078, 0.6595, 0.6046], ["Ca", 0.002, 0.4939, 0.6365], ["Sc", 0.1492, 0.2808, 0.6811], ["O", 0.1869, 0.1107, 0.8743], ["Sc", 0.3161, 0.1692, 0.634], ["Sc", 0.0084, 0.9252, 0.8669], ["Ca", 0.4132, 0.2518, 0.7189], ["O", 0.0016, 0.5164, 0.5592], ["O", 0.0497, 0.3789, 0.6663], ["O", 0.9848, 0.1654, 0.6043], ["Sc", 0.4912, 0.8231, 0.5808], ["O", 0.997, 0.994, 0.5584], ["O", 0.7924, 0.7953, 0.6035], ["O", 0.669, 0.4905, 0.6001], ["O", 0.6406, 0.3625, 0.9653], ["Sc", 0.5176, 0.1515, 0.9453], ["O", 0.5711, 0.0304, 0.9667], ["Ca", 0.2684, 0.9229, 0.6911], ["O", 0.4826, 0.3046, 0.6542], ["O", 0.6228, 0.6391, 0.6498], ["Sc", 0.5117, 0.4802, 0.672], ["O", 0.6347, 0.9613, 0.6048], ["O", 0.4902, 0.4888, 0.5602], ["O", 0.0367, 0.9332, 0.7593], ["O", 0.2162, 0.2444, 0.7131], ["O", 0.0663, 0.7845, 0.8689], ["O", 0.9425, 0.0988, 0.6904], ["O", 0.5503, 0.6599, 0.9735], ["O", 0.181, 0.6893, 0.6554], ["Sc", 0.8286, 0.4768, 0.9426], ["Sc", 0.656, 0.6545, 0.58], ["Ca", 0.9993, 0.3313, 0.5808], ["Ca", 0.8272, 0.9931, 0.5817], ["O", 0.8877, 0.6711, 0.9645], ["O", 0.3248, 0.8317, 0.6026], ["O", 0.3439, 0.162, 0.5597], ["O", 0.8033, 0.508, 0.8646], ["O", 0.9765, 0.4391, 0.9634], ["Ca", 0.8869, 0.8419, 0.9368], ["Ca", 0.493, 0.8327, 0.9429], ["Ca", 0.1888, 0.5724, 0.6899], ["O", 0.4878, 0.9834, 0.5598], ["O", 0.1747, 0.8312, 0.56], ["O", 0.4668, 0.101, 0.7044], ["O", 0.3901, 0.9678, 0.9257], ["O", 0.9993, 0.81, 0.6503], ["O", 0.3311, 0.4835, 0.675], ["Ca", 0.9542, 0.6714, 0.8323], ["O", 0.6662, 0.3374, 0.5595], ["O", 0.2571, 0.071, 0.8046], ["Sc", 0.4951, 0.3276, 0.5814], ["O", 0.4579, 0.1365, 0.8747], ["Ca", 0.6405, 0.3285, 0.8894], ["Sc", 0.8319, 0.495, 0.58], ["Sc", 0.1889, 0.4627, 0.9426], ["O", 0.849, 0.8027, 0.8902], ["O", 0.0451, 0.7383, 0.7938], ["O", 0.1221, 0.6946, 0.7133], ["O", 0.9671, 0.8864, 0.8311]]}, "definitions": "The barrier for holes is the channel's valence edge less the insulator's, and that for electrons is the insulator's conduction edge less the channel's. By our own rule, the glass's valence edge passes over one filled level for every 20 anions, which in oxides usually puts it 0.2 to 0.7 eV under the highest, and with nitrogen can put it further. Its conduction edge passes over up to as many empty levels that are spread over fewer than ten atoms.", "run_times": ["r²SCAN and HSE06 on the channel's crystal (4 atoms): 11 s on 16 vCPUs (Intel Xeon).", "melt, quench and vibrations of the glass with PET-MAD, 6 runs (110 atoms): 2,380 to 2,466 s each on 4 vCPUs (AMD EPYC).", "r²SCAN relaxation of the glass in the DFT code, 6 runs (110 atoms): 155 to 842 s each on 16 vCPUs (Intel Xeon).", "levels of the glass in the DFT code, once with HSE06 and twice with dielectric-dependent PBE0, 6 runs (110 atoms): 459 to 2,198 s each on 16 vCPUs (Intel Xeon).", "melt and quench of the insulator on the channel with PET-MAD, 10 runs (287 atoms): 1,112 to 1,714 s each on 16 vCPUs (AMD EPYC, Intel Xeon).", "r²SCAN relaxation of the stack in the DFT code, 10 runs (377 atoms): 511 to 2,278 s each on 16 vCPUs (Intel Xeon)."]}